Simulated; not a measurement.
{"formula": "TiCoPtGa", "space_group": "F-43m", "property": "magnetic ordering temperature, exchange couplings and magnons", "method": {"name": "r²SCAN linear response, with a classical Monte Carlo", "program": "The DFT code and UppASD 6.0.2"}, "notes": ["These values belong to the calculated collinear order, which may well not be the real one, and another order would have others.", "The spins are turned slightly, with all the electrons free to relax, and the energy is mapped on E = −Σ J e·e over pairs of unit vectors, so a positive J favours parallel spins.", "The Curie–Weiss temperature is much rougher than an ordering temperature, and can have the wrong sign where couplings compete.", "A coupling's neighbours are the number of such pairs that an atom of its first site has, on average.", "The values leave out spin–orbit coupling.", "The remaining notes are on the crystal's structure and ground state.", "r²SCAN can give a metal moments that are too large, or that the real one lacks, and can choose the wrong order."], "caution": "Some of these results are doubtful; see the notes after them.", "structure": {"cell": {"a": 6.072}, "sites": [["Ti", "4a", 0, 0, 0], ["Co", "4c", 0.25, 0.25, 0.25], ["Pt", "4d", 0.75, 0.75, 0.75], ["Ga", "4b", 0.5, 0.5, 0.5]], "relaxed_in": "r²SCAN", "starting_structure": "a calculated one from the Alexandria database"}, "values": {"curie_temperature_K": 85, "mean_field_temperature_K": 89, "curie_weiss_temperature_K": 89, "model_keeps_the_order": true, "magnon_bandwidth_meV": 27, "spin_wave_stiffness_meV_Å2": 190, "exchange_stiffness_pJ_per_m": 2.7, "mean_spins_with_what_they_induce_μB": {"Co": 2.0}, "chief_couplings": [{"pair": "Co–Co", "distance_Å": 4.29, "neighbours": 12, "J_meV": 0.5}, {"pair": "Co–Co", "distance_Å": 6.07, "neighbours": 6, "J_meV": 0.68}, {"pair": "Co–Co", "distance_Å": 7.44, "neighbours": 24, "J_meV": 0.33}, {"pair": "Co–Co", "distance_Å": 8.59, "neighbours": 12, "J_meV": 0.11}, {"pair": "Co–Co", "distance_Å": 9.6, "neighbours": 24, "J_meV": 0.13}, {"pair": "Co–Co", "distance_Å": 10.52, "neighbours": 8, "J_meV": 0.08}]}, "ground_state": {"method": "r²SCAN", "program": "dft", "energy_above_hull_meV_per_atom": 0, "magnetic_order": "ferromagnetic"}, "notes_on_the_results": {"notes": ["In this calculation it is a metal. The moments on Ti (0.13 μB) and Pt (0.18 μB) count as induced, and not as spins. Induced moments are by Hirshfeld's partitioning.", "All of one atom's couplings add up to: Co +23.1 meV. The model fades them out between 12 and 24 Å, and each sum is of the faded ones, though the chief couplings are given whole.", "In the model this order is stable against every small turn, so no spiral, canting or other order lies lower.", "The magnons are from linear spin-wave theory without anisotropy. The higher magnons would be broadened by the electrons' spin flips.", "The response is on a k-mesh of 1,728 points, with a smearing of 0.1 eV.", "A metal's distant couplings converge slowly. In our test on 142 metals of up to 16 atoms, by the force theorem, a k-mesh 1.5 times as fine, with the couplings faded out by 36 Å, changed the mean-field temperature by a median 1%. It changed those stiffnesses and magnon speeds that we would give as values by a median 3%, and one in ten by over 14%, and it reversed the order's stability against small turns in 9 of the metals.", "The remaining notes are on the crystal's structure and ground state.", "The crystal's relaxation moved far from the starting structure.", "The crystal's relaxation began in space group I-4m2 with 4 atoms in the primitive cell, and ended within 0.03 Å of the higher symmetry of space group F-43m."]}, "run_times": {"this_property": ["r²SCAN single point (4 atoms, 7×7×7 k-mesh, spin-polarised, light settings): 14 s on 4 vCPUs (Intel Xeon).", "r²SCAN single point with exchange couplings (4 atoms, 12×12×12 k-mesh, spin-polarised): 11 min on 8 vCPUs (Intel Xeon).", "UppASD, classical Heisenberg Monte Carlo temperature scan with the model's ground state and spin waves (1 spin and 527 couplings per cell, supercells of some thousands of spins): 5.5 min on 2 vCPUs (AMD EPYC).", "Together these used 99 vCPU-minutes."]}}